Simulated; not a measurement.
{"formula": "AgMnSnSe4", "space_group": "Imma", "property": "lattice thermal conductivity", "of": {"temperature_K": 300}, "method": {"name": "the phonons' Boltzmann equation with three-phonon, four-phonon and isotope scattering but none by electrons or spins, and wave-like tunnelling between branches, on forces from r²SCAN", "program": "The DFT code, phono3py 4.13 and FourPhonon 1.3, with our own scripts for the force constants", "known_error": "In our test on six metals, against the lattice's part in published calculations that have the electrons' scattering, three came within 15% and three were about 2 to 4 times too high, and four carbides and nitrides that we checked for their high values were 4 to 9 times too high."}, "notes": ["The crystal is taken as perfectly ordered, and any mixing of its elements on one kind of site, as in a solid solution, would usually lower the conductivity, and greatly if their masses differ widely.", "The conductivity is a mean over directions, for the perfect lattice as it is at 0 K, whether or not that survives to this temperature.", "The force constants were fitted to the forces in 100 randomly displaced supercells, without the long-range forces of Born charges, which need a gap.", "The forces are those of the ferromagnetic state that was calculated, at 0 K. Heat that the spins carry is left out, and so is their scattering of phonons. That scattering would lower the lattice's part, above all where the spins are disordered.", "In r²SCAN the crystal has no gap, or one of under 0.1 eV. Heat that electrons carry, which is most of a good metal's, is left out, and so is their scattering of phonons. In our test, InAs, InSb and black phosphorus, whose calculated gaps are under 0.1 eV, came within 13% of their measured conductivities. Cu, TiC and θ-TaN came within 15% of the lattice's part in published calculations that have that scattering, but W was 4 times as high. Al was about 2 to 3.5 times as high as published even without it. TiN, HfN, TaC and NbC, which were checked for their high values, were 4 to 9 times as high as published lattice parts.", "The strongest bonds set the cubic forces' share, which says little of a loosely held atom.", "The carriers' medians are weighted by the heat that each mode carries, and that of the free path needn't be the product of the other two. These medians follow whichever modes still carry the heat, so more scattering can raise them.", "Branches are counted from the lowest at each wavevector.", "The phonons' mesh has 630 wavevectors, and a listed mode's share of the heat is that of all its equivalent wavevectors together. The modes nearest Γ also stand for the longer waves that the mesh misses, so their shares, and those of the lowest frequencies, depend on the mesh.", "Tunnelling between branches is in the conductivity, and is left out of the shares of the heat and of the medians.", "An element's sites are numbered in the order in which the structure lists them.", "The heat capacity and the diffusivity too are the vibrations' alone.", "The supercells' electrons are smeared by 0.2 eV, which weakens any anomaly that comes from the Fermi surface.", "Wavevectors q are in the reciprocal axes of the conventional cell.", "The values leave out spin–orbit coupling.", "The remaining notes are on the crystal's structure and ground state.", "Without a U, r²SCAN can turn an insulating sulfide or selenide with moments into a metal, as r²SCAN did GaV₄S₈ in our tests, though most such metals had no gap in HSE06 either.", "r²SCAN can give a metal moments that are too large, or that the real one lacks, and can choose the wrong order."], "caution": "Some of these results are doubtful; see the notes after them.", "structure": {"cell": {"a": 7.796, "b": 8.001, "c": 10.918}, "sites": [["Ag", "4e", 0, 0.25, 0.6419], ["Mn", "4c", 0.25, 0.25, 0.25], ["Sn", "4a", 0, 0, 0], ["Se", "8h", 0, 0.0304, 0.2452], ["Se", "8i", 0.2399, 0.25, 0.0118]], "relaxed_in": "r²SCAN", "starting_structure": "a calculated one from the Alexandria database"}, "values": {"conductivity_W_per_m_K": 1.8, "conductivity_by_axis_W_per_m_K": {"a": 1.6, "b": 2.1, "c": 1.6}, "isotopically_pure_conductivity_W_per_m_K": 1.8, "conductivity_in_100_nm_grains_W_per_m_K": 1.2, "conductivity_by_axis_within_one_100_nm_grain_W_per_m_K": {"a": 0.98, "b": 1.4, "c": 1.0}, "frequency_below_which_heat_is_carried_in_100_nm_grains_cm-1": {"50%": 34, "90%": 96}, "percent_of_heat_by_the_lowest_three_branches_in_100_nm_grains": 69, "lattice_thermal_diffusivity_mm2_per_s": 1.1, "isochoric_heat_capacity_MJ_per_m3_K": 1.64, "heat_carriers": {"median_free_path_nm": 48, "median_speed_km_per_s": 2.0, "median_lifetime_ps": 20, "percent_of_heat_capacity_that_carries_half_the_heat": 0.4}, "frequency_below_which_heat_is_carried_cm-1": {"50%": 27, "90%": 78}, "percent_of_heat_by_frequency_cm-1": {"0 to 20": 30, "20 to 40": 46, "40 to 60": 8, "60 to 80": 7, "80 to 100": 3, "100 to 120": 2, "over 120": 4}, "percent_of_heat_by_branch": {"1": 22, "2": 33, "3": 25, "4": 1, "5": 3, "6": 1, "7 to 42": 15}, "modes_that_carry_the_most_heat": [{"branch": 3, "at": "q = (0, 1/7, 0)", "equivalent_wavevectors": 2, "frequency_cm-1": 25, "speed_km_per_s": 4.0, "lifetime_ps": 47, "percent_of_heat": 3.7}, {"branch": 3, "at": "q = (1/9, 0, 0)", "equivalent_wavevectors": 2, "frequency_cm-1": 17, "speed_km_per_s": 3.5, "lifetime_ps": 82, "percent_of_heat": 3.6}, {"branch": 2, "at": "q = (0, 1/7, 0)", "equivalent_wavevectors": 2, "frequency_cm-1": 13, "speed_km_per_s": 2.1, "lifetime_ps": 150, "percent_of_heat": 3.2}, {"branch": 3, "at": "q = (0, 1/7, 1/5)", "equivalent_wavevectors": 4, "frequency_cm-1": 34, "speed_km_per_s": 3.8, "lifetime_ps": 27, "percent_of_heat": 3.2}, {"branch": 3, "at": "q = (1/9, 1/7, 1/5)", "equivalent_wavevectors": 8, "frequency_cm-1": 36, "speed_km_per_s": 3.3, "lifetime_ps": 18, "percent_of_heat": 2.8}, {"branch": 3, "at": "q = (1/9, 0, 1/5)", "equivalent_wavevectors": 4, "frequency_cm-1": 29, "speed_km_per_s": 3.5, "lifetime_ps": 29, "percent_of_heat": 2.8}, {"branch": 2, "at": "q = (1/9, 1/7, 1/5)", "equivalent_wavevectors": 8, "frequency_cm-1": 20, "speed_km_per_s": 2.0, "lifetime_ps": 48, "percent_of_heat": 2.8}, {"branch": 2, "at": "q = (1/9, 0, 0)", "equivalent_wavevectors": 2, "frequency_cm-1": 10, "speed_km_per_s": 2.1, "lifetime_ps": 180, "percent_of_heat": 2.7}], "heat_capacity_weighted_anharmonic_linewidth_percent_of_frequency": 3.5, "cubic_forces_at_classical_thermal_displacements_percent_of_harmonic": 23, "four_phonon_percent_of_heat_carrying_phonons_scattering": 10, "tunnelling_percent_of_conductivity": 9}, "ground_state": {"method": "r²SCAN", "program": "dft", "energy_above_hull_meV_per_atom": 10, "magnetic_order": "ferromagnetic"}, "notes_on_the_results": {"notes": ["Its phonons live so long that scattering by electrons, which is left out, may well dominate. So the conductivity may be several times too high, and fall too fast with temperature.", "The conductivity would be 10% higher without four-phonon scattering, and unchanged in the relaxation-time approximation.", "Our own correction for the longest sound waves, which phono3py's mesh samples poorly, gives 15% of the conductivity.", "The grains' walls are taken to scatter every phonon. The conductivity in grains includes 0.16 W/(m K) of tunnelling, which was calculated again with the walls' scattering added to the modes' widths. The values by axis within one grain include tunnelling.", "Tunnelling isn't calculated again for the mean values without four-phonon scattering and with one isotope of each element, but is held at 0.16 W/(m K).", "By the fitted force constants, the lowest optical mode at Γ is 51 cm⁻¹, with 54% of its kinetic energy on Sn and 41% on Se (30% on Se2 and 11% on Se1); and the lowest mode of the waves that double the cell, at q = (1/2, 0, 1/2), is 26 cm⁻¹, moving the atoms mostly along b, with 46% of its kinetic energy on Se (28% on Se2 and 18% on Se1), 31% on Sn and 19% on Ag. Under 40 cm⁻¹ the fit can be off by tens of cm⁻¹, and can hide a weak instability. A mode can be low because its atoms are heavy, so these shares needn't show which atom is held most loosely.", "A separate calculation of its harmonic spectrum, by frozen waves, found no imaginary mode at its own wavevectors."]}, "run_times": {"this_property": ["Drawing of randomly displaced supercells: 2 s on 4 vCPUs (AMD EPYC).", "r²SCAN single point, 104 runs (spin-polarised): from 57 s (56 atoms, 12 k-points) to 2.7 min (70 atoms, 24 k-points) on 16 vCPUs, summing to 3.0 h.", "phono3py and FourPhonon, phonon Boltzmann transport with three-phonon scattering and randomly sampled four-phonon processes, after a fit of force constants to given forces (14 atoms, 630 three-phonon q-points): 4.1 min on 16 vCPUs (AMD EPYC).", "Together these used 49 vCPU-hours."]}}